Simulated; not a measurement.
{"formula": "CdBe2Se3", "space_group": "Fdd2", "property": "point defect", "of": {"defect": "interstitial H"}, "method": {"name": "DD-RSH-CAM supercell at one k-point, with the atoms held where r²SCAN left them after a search in PBEsol, and corrected for its size", "program": "VASP 6.6.1, with our DFT code for the band gap and the permittivities, and pydefect 0.10.1 for the correction", "known_error": "Hydrogen's levels were 0.13 eV from measured ones on average in eight semiconductors, though in wide gaps it came out deep where a shallow state is also seen."}, "notes": ["Charges from +1 to −1 were calculated, in a supercell of 72 atoms whose images lie 10.8 Å apart. There, at one mean-value k-point, away from Γ, VASP relaxed eleven defect structures with PBEsol, and then, with r²SCAN, the best at each charge that the defect held. A relaxation stops, often at its first step in the second functional, once it is predicted to gain under 4 meV more in the first or 8 meV in the second, and that gain is counted. One that runs out of steps may have up to 50 meV left. The size correction (after Kumagai and Oba) uses a static permittivity of 8.8 to 9.3 by axis.", "VASP then ran DD-RSH-CAM on four of the defect's structures and on the perfect cell, with the atoms held. Those are the states that were stable in r²SCAN or might become so, and the hybrid hasn't tested any other charge. The valence-band top is the perfect cell's highest level, moved by r²SCAN's step from its k-point to the true top, and the gap of 3.8 eV is DD-RSH-CAM's by our DFT code. DD-RSH-CAM's share of exact exchange falls from 100% at short range to 17% at long range, which is the inverse of the crystal's electronic permittivity, and is half way between at 0.4 Å.", "Only its likeliest places were calculated, so a lower one may have been missed. Only the nearest neighbours are listed, so longer bonds may be left out.", "The remaining notes are on the crystal's structure and ground state.", "The gap in r²SCAN is typically 20 to 30% too narrow, by our tests."], "structure": {"cell": {"a": 7.817, "b": 23.376, "c": 10.769}, "sites": [["Cd", "16b", 0.0056, 0.172, 0], ["Be", "8a", 0, 0, 0.0007], ["Be", "8a", 0, 0, 0.4989], ["Be", "16b", 0.0016, 0.1649, 0.4972], ["Se", "16b", 0.0033, 0.2635, 0.1389], ["Se", "16b", 0.0268, 0.4243, 0.6218], ["Se", "16b", 0.0283, 0.082, 0.6102]], "relaxed_in": "r²SCAN", "starting_structure": "a calculated one from the Alexandria database"}, "values": {"host_band_gap_eV": 3.85, "stable_charges": [1, -1], "transition_levels": [{"charges": "+1/-1", "above_valence_band_eV": 1.85, "below_conduction_band_eV": 2.0}]}, "ground_state": {"method": "r²SCAN", "program": "our DFT code", "energy_above_hull_meV_per_atom": 52, "magnetic_order": "none"}, "notes_on_the_results": {"notes": ["As the Fermi level rises through the gap, the defect's charge goes from +1 to −1. (+1/−1) lies 1.85 eV above the valence-band top and 2.00 eV below the conduction-band bottom. It takes more than one electron at once (negative U), and there the charge 0 lies 1.06 eV higher.", "Counting from the valence-band top, the study from r²SCAN's energies, in HSE06's gap of 3.3 eV, has (+1/−1) at 1.50 eV. That puts (+1/−1) 1.85 eV below HSE06's conduction-band bottom.", "At a charge of +1, it has 1 Se at 1.50 Å. At a charge of −1, it has 2 Be at 1.44 Å, and 2 Be atoms have moved 0.8 to 0.9 Å towards it."]}, "run_times": {"this_property": ["Our DFT code, r²SCAN DFPT permittivity and Born charges with their ground state (24 atoms, 32 k-points, further k-points of its own for the field's response): 70 s on 16 vCPUs (AMD EPYC).", "Our DFT code, RPA@r²SCAN dielectric matrix at one q-point with its ground state (24 atoms, 2 k-points, 2,052 empty bands, 150 eV screening cutoff): 96 s on 16 vCPUs (AMD EPYC).", "Our DFT code, DD-RSH-CAM single point (24 atoms, 25 k-points): 3.7 min on 16 vCPUs (AMD EPYC).", "Our DFT code, DD-RSH-CAM's screened stand-in single point with band energies (24 atoms, 25 k-points, bands at 2 k-points): 4.6 min on 16 vCPUs (AMD EPYC).", "Our DFT code, r²SCAN single point (24 atoms, 25 k-points): 26 s on 4 vCPUs (AMD EPYC).", "Our DFT code, HSE06 single point with band energies (24 atoms, 25 k-points, bands at 2 k-points): 4.1 min on 16 vCPUs (AMD EPYC).", "Our DFT code, r²SCAN single point with band energies (24 atoms, 48 k-points, bands at 4 k-points): 36 s on 4 vCPUs (AMD EPYC).", "Our DFT code, r²SCAN DFPT Γ-point phonons, permittivity and Born charges with their ground state (24 atoms, 32 k-points, further k-points of its own for the field's response): 3.4 min on 16 vCPUs (AMD EPYC).", "pydefect, finite-size charge corrections, 20 runs: 2 to 3 s each on 4 vCPUs, summing to 54 s.", "Its runs, timed or not, include those on the perfect crystal, and the semilocal search for the defect's structures."]}}